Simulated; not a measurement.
{"formula": "ScZrAs2", "space_group": "P4/mmm", "property": "electric field gradients and quadrupole couplings", "method": {"name": "r²SCAN", "program": "dft", "known_error": "In our tests on 74 crystals, 83 quadrupole couplings of various elements lay typically 10% from the measured ones, and within 25% four times in five, though small ones can be far off."}, "notes": ["The gradients are for atoms at rest. Vzz is the tensor's principal value of largest size. A coupling is the size of eQVzz/h, for the isotope's tabulated quadrupole moment Q (Stone, IAEA, INDC(NDS)-0833, 2021). A site's number counts its element's sites in the structure's order."], "caution": "Some of these results are doubtful; see the notes after them.", "structure": {"cell": {"a": 3.864, "c": 5.45}, "sites": [["Sc", "1a", 0, 0, 0], ["Zr", "1d", 0.5, 0.5, 0.5], ["As", "1b", 0, 0, 0.5], ["As", "1c", 0.5, 0.5, 0]], "relaxed_in": "r²SCAN", "starting_structure": "a calculated one from the Alexandria database"}, "values": {"sites": {"Sc": {"Vzz_1e21_V_per_m2": 0.04, "asymmetry": 0.0, "isotope": "45Sc", "quadrupole_coupling_size_MHz": 0.237, "highest_NQR_line_MHz": 0.051}, "Zr": {"Vzz_1e21_V_per_m2": -1.05, "asymmetry": 0.0, "isotope": "91Zr", "quadrupole_coupling_size_MHz": 4.48, "highest_NQR_line_MHz": 1.34}, "As1": {"Vzz_1e21_V_per_m2": 0.12, "asymmetry": 0.0, "Vzz_axis": "along c (towards a neighbouring Sc)", "isotope": "75As", "quadrupole_coupling_size_MHz": 0.885, "highest_NQR_line_MHz": 0.442}, "As2": {"Vzz_1e21_V_per_m2": -0.59, "asymmetry": 0.0, "Vzz_axis": "along c (towards a neighbouring Zr)", "isotope": "75As", "quadrupole_coupling_size_MHz": 4.45, "highest_NQR_line_MHz": 2.23}}}, "ground_state": {"method": "r²SCAN", "program": "dft", "energy_above_hull_meV_per_atom": 16, "magnetic_order": "none"}, "notes_on_the_results": {"notes": ["At As1, a coarser mesh of k-points changes the gradient by 10%.", "By Löwdin's projections, As1's p orbital along the axis of Vzz holds 1.35 electrons, and the two across it 1.32 each on average; As2's p orbital along the axis of Vzz holds 1.35 electrons, and the two across it 1.37 each on average. These counts move charge from anions to cations, so they compare only between sites with like neighbours, and to about 0.03 electron. In our tests an imbalance of under 0.2 electron followed the gradient poorly.", "At Sc and Zr, a coarser mesh of k-points may change the gradient by up to a quarter, or by 0.04 × 10²¹ V/m² where it is small."]}, "run_times": {"this_property": ["r²SCAN single point with electric field gradients (4 atoms, 12,348 k-points): 15 s on 16 vCPUs (Intel Xeon).", "r²SCAN single point with electric field gradients (4 atoms, 4,840 k-points): 39 s on 4 vCPUs (Intel Xeon).", "r²SCAN single point (4 atoms, 2,592 k-points): 45 s on 4 vCPUs (Intel Xeon).", "Together these used 9.6 vCPU-minutes."]}}